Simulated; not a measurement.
{"formula": "Sr2SnGeSe5", "space_group": "Cmc2_1", "property": "Mössbauer parameters", "of": {"nucleus": "119Sn"}, "method": {"name": "r²SCAN+rVV10", "program": "dft", "known_error": "In our tests its isomer shifts missed 27 measured ones by 0.12 mm/s on average, and its splittings were typically a quarter off, and too large for tin(II)."}, "notes": ["The parameters are for atoms at rest. Velocities are for the γ ray of 23.87 keV. The splitting has the sign of eQVzz, for the excited level's tabulated quadrupole moment Q of −132 mb (Stone, IAEA, INDC(NDS)-0833, 2021).", "The isomer shift is against CaSnO₃ or SnO₂, from the density at the nucleus by a straight line that is fitted to the measured shifts of 27 sites. How well it ranks similar crystals hasn't been tested.", "Spin–orbit coupling is left out, which can move the gradients at and beside Sn. In our tests it moved some heavy elements' by next to nothing, and Bi's in Bi₂Se₃ by over half."], "values": {"sites": {"Sn": {"isomer_shift_mm_per_s": 3.36, "quadrupole_splitting_mm_per_s": 0.64, "Vzz_1e21_V_per_m2": -7.71, "asymmetry": 0.03, "Vzz_axis": "along b (towards a neighbouring Se)"}}}, "structure": {"cell": {"a": 4.184, "b": 18.46, "c": 12.707}, "sites": [["Sr", "4a", 0, 0.1191, 0], ["Sr", "4a", 0, 0.124, 0.3503], ["Sn", "4a", 0, 0.2054, 0.6446], ["Ge", "4a", 0, 0.4442, 0.2617], ["Se", "4a", 0, 0.0248, 0.6672], ["Se", "4a", 0, 0.29, 0.9937], ["Se", "4a", 0, 0.3222, 0.3199], ["Se", "4a", 0, 0.3498, 0.6735], ["Se", "4a", 0, 0.4946, 0.9244]], "relaxed_in": "r²SCAN+rVV10", "starting_structure": "a calculated one from the Alexandria database"}, "ground_state": {"method": "r²SCAN+rVV10", "program": "dft", "energy_above_hull_meV_per_atom": 25, "magnetic_order": "none"}, "notes_on_the_results": {"notes": ["By Löwdin's projections, Sn's valence shell holds 1.77 s and 1.78 p electrons, of which the p orbital along the axis of Vzz holds 0.63 electrons, and the two across it 0.58 each on average. These counts move charge from anions to cations, so they compare only between sites with like neighbours, and to about 0.03 electron. In our tests an imbalance of under 0.2 electron followed the gradient poorly. In a few test crystals an s electron was worth about +3.6 mm/s of shift, and a p electron −0.4."]}, "run_times": {"this_property": ["r²SCAN+rVV10 single point with electric field gradients, 2 runs (18 atoms): 39 s (180 k-points) and 68 s (432 k-points) on 16 vCPUs (AMD EPYC).", "r²SCAN+rVV10 single point (18 atoms, 180 k-points): 62 s on 16 vCPUs (AMD EPYC).", "Together these used 45 vCPU-minutes."]}}